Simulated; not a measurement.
{"formula": "Mg2TiAu3", "space_group": "P4/mmm", "property": "a calculation that gave no result", "of": {"calculation": "magnetocrystalline anisotropy", "settings": {"functional": "r2SCAN", "self-consistent": false}}, "method": {"name": "magnetocrystalline anisotropy, for the crystal as relaxed in r²SCAN", "program": "dft"}, "notes": ["The remaining notes are on the crystal's structure and ground state.", "r²SCAN can give a metal moments that are too large, or that the real one lacks, and can choose the wrong order."], "structure": {"cell": {"a": 3.149, "c": 10.489}, "sites": [["Mg", "2g", 0, 0, 0.3333], ["Ti", "1a", 0, 0, 0], ["Au", "1d", 0.5, 0.5, 0.5], ["Au", "2h", 0.5, 0.5, 0.1655]], "relaxed_in": "r²SCAN", "starting_structure": "a calculated one from the Alexandria database"}, "ground_state": {"method": "r²SCAN", "program": "dft", "energy_above_hull_meV_per_atom": 21, "magnetic_order": "antiferromagnetic"}, "notes_on_the_results": {"notes": ["The anisotropy is not settled, since the spins' response to spin–orbit coupling could not be solved."]}, "run_times": {"this_calculation": ["r²SCAN single point with force-theorem magnetic anisotropy (12 atoms, 196 k-points, spin-polarised): 37 s on 16 vCPUs (AMD EPYC).", "pymatgen, Ewald sums of magnetic dipoles: 1 s on 4 vCPUs (Intel Xeon).", "r²SCAN single point with force-theorem magnetic anisotropy, stopped by an error (12 atoms, 196 k-points, 1,568-point k-mesh for the non-self-consistent bands, spin-polarised): 1.9 min on 16 vCPUs (AMD EPYC).", "Together these used 40 vCPU-minutes."]}}